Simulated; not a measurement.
{"formula": "Ta2NiS5", "space_group": "Cmcm", "property": "vacancy", "of": {"defect": "S vacancy", "site": ["S", "8f", 0, 0.3512, 0.0493], "charge": 0}, "method": {"name": "r²SCAN+rVV10 supercell, relaxed in a fixed cell", "program": "dft", "known_error": "In 25 pure metals the vacancy's energy was 0.3 eV from the measured one on average and up to 1.1 eV off; no alloy or metallic compound was checked, and of magnetic compounds only two oxides, whose O vacancies were 0.3 and 0.9 eV too high."}, "notes": ["It is in a supercell of 80 atoms that repeats every 10.5 Å.", "In the compound the chemical potential of S is at most its element's, and wherever it is lower, the vacancy costs less by as much.", "An element's sites are numbered in the order in which the structure lists them.", "The values leave out spin–orbit coupling."], "caution": "Some of these results are doubtful; see the notes after them.", "structure": {"cell": {"a": 3.415, "b": 12.221, "c": 15.107}, "sites": [["Ni", "4c", 0, 0.2003, 0.25], ["Ta", "8f", 0, 0.2777, 0.6092], ["S", "4c", 0, 0.8196, 0.25], ["S", "8f", 0, 0.0862, 0.1368], ["S", "8f", 0, 0.3512, 0.0493]], "relaxed_in": "r²SCAN+rVV10", "starting_structure": "a calculated one from the Materials Project"}, "values": {"formation_energy_with_its_atom_put_in_its_element_eV": 2.72, "the_same_with_no_atom_moved_eV": 3.49, "element_as": "orthorhombic S₈ (space group Fddd)", "change_of_net_moment_muB": null}, "ground_state": {"method": "r²SCAN+rVV10", "program": "dft", "energy_above_hull_meV_per_atom": 1, "magnetic_order": "none"}, "notes_on_the_results": {"notes": ["Of the sites that DFT relaxed, the cheapest is S3.", "Relaxing moves the nearest atoms: 3 Ta by 0.20 to 0.33 Å outwards.", "A learned potential (PET-OMat) gave DFT its first guesses, and found no other low minimum by pushing the atoms around this vacancy. From the undistorted crystal, DFT reached the same energy. Also relaxed: S2, 0.31 eV higher (its largest move is Ta's 0.49 Å); S1, 0.54 eV higher (its largest move is Ta's 0.51 Å). That comparison is only on the relaxation's coarser k-points.", "It came out with a moment of 0.6 μB, which isn't settled, since r²SCAN gives false moments to some non-magnetic metals.", "The remaining notes are on the crystal's structure and ground state.", "The ground state's bands, in r²SCAN+rVV10, touch or overlap only slightly, and that functional can close a real gap."]}, "run_times": {"this_property": ["The learned potential PET-OMat, relaxations of a supercell with a vacancy (79 atoms, 3 defect positions): 68 s on 16 vCPUs (AMD EPYC).", "r²SCAN+rVV10 relaxation in a fixed cell, 10 runs (16 k-points): from 63 s (79 atoms, 7 steps) to 2.3 min (79 atoms, spin-polarised, 4 steps) on 16 vCPUs (AMD EPYC), summing to 17 min.", "r²SCAN+rVV10 single point, 19 runs: from 11 s (16 atoms, 480 k-points) to 6.3 min (79 atoms, 96 k-points, spin-polarised) on 16 vCPUs (AMD EPYC), summing to 34 min.", "r²SCAN+rVV10 single point (16 atoms, 80 k-points): 16 s on 4 vCPUs (AMD EPYC).", "Together these used 14 vCPU-hours.", "Its runs, timed or not, include those on the perfect crystal, but not any shared ones behind its element's energy."]}}